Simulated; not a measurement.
{"formula": "LaTa2Ir2", "space_group": "I4/mmm", "property": "optical response and colour of a metal", "method": {"name": "r²SCAN", "program": "dft", "known_error": "In our tests on 21 metals, its reflectance near 633 nm missed the measured one by 4 percentage points in the median, but by 19 to 28 in copper, TiN and AuAl₂, and in an earlier test by 38 in VN."}, "notes": ["The spectrum is that of independent particles, without local fields or spin–orbit coupling. The free electrons' damping isn't calculated, but taken as 0.1 eV. The transitions between bands are smeared by 0.1 eV, and their lifetimes, which would smooth peaks and dips, are left out.", "A reflectance is a flat surface's at normal incidence, and the colour is that of its mirror reflection in daylight. They and ε are means over polarisations. The film is free-standing and has that mean ε, and the sunlight is AM1.5G. The sphere is far smaller than the wavelength, and a value for a range is a mean over photon energy. The dip is the lowest clear local minimum from 390 to 750 nm, and its place is only rough.", "r²SCAN misplaces the f levels of La, so the transitions from or to them are unreliable.", "The lowest plasmon is taken as the first energy at which ε₁ rises through zero with an ε₂ under 2, or under 5 if that zero is sharp. The strongest peak of energy loss can lie far higher. Over 8 eV ε₁ often grazes zero, so the plasmon can be many eV wide, and another zero could have counted. Its energy hasn't been tested against measurement."], "structure": {"cell": {"a": 4.458, "c": 10.697}, "sites": [["La", "2a", 0, 0, 0], ["Ta", "4d", 0, 0.5, 0.25], ["Ir", "4e", 0, 0, 0.3718]], "relaxed_in": "r²SCAN", "starting_structure": "a calculated one from the Open Quantum Materials Database"}, "values": {"unscreened_plasma_energy_of_free_electrons_eV": 4.46, "least_unscreened_plasma_energy_over_polarisations_eV": 3.47, "polarisation_of_plasmon_and_onset": "across c", "lowest_plasmon_eV": 14.24, "interband_onset_eV": null, "reflectance_percent": {"450 nm": 47, "550 nm": 50, "633 nm": 50, "650 nm": 50}, "permittivity_at_633_nm": {"ε1": 6.9, "ε2": 21}, "dip_in_reflectance": {"wavelength_nm": 400, "reflectance_percent": 38}, "interband_ε2": {"0.5 eV": 27, "0.75 eV": 26, "1 eV": 20, "1.25 eV": 18, "1.5 eV": 17, "2 eV": 21, "3 eV": 11, "5 eV": 12}, "colour_CIELAB": {"L*": 76, "a*": -1, "b*": 3, "C*": 3}, "sunlight_absorbed_by_an_opaque_piece_percent": 48, "daylight_through_a_10_nm_film_percent": 22, "width_of_hyperbolic_range_eV": 0.0, "absorption_of_a_small_sphere_in_water_um2_per_um3": {"400 to 700 nm": 14, "700 to 1350 nm": 6.3}, "mean_interband_ε2_from_800_to_2500_nm": 21}, "ground_state": {"method": "r²SCAN", "program": "dft", "energy_above_hull_meV_per_atom": 0, "magnetic_order": "none"}, "notes_on_the_results": {"notes": ["The free electrons' plasma energy is 4.46 eV (4.9 across c and 3.5 along c). The plasmon is given for light polarised across c, where the crystal conducts best. That polarisation's ε₁ first rises through zero at 1.45 eV, but with an ε₂ of 14 that is too damped to count as a plasmon. The lowest zero that is sharp, or has little loss, is the plasmon at 14.24 eV.", "Up to 8 eV, the mean ε₂ of the transitions between bands has local peaks of 21 at 2.0 eV and 14 at 5.6 eV. For light polarised across c, the ε₂ of the transitions between bands is already over 1 at 0.3 eV, the lowest energy that is looked at, so no onset is given. A clear window, in which it stays under 1 just above the plasmon, is looked for only where the plasmon lies under 5 eV.", "At 633 nm, depending on the polarisation, it reflects 47% across c and 56% along c, a contrast of 9 points.", "Between 0.5 and 5 eV, a small sphere of it in water absorbs with its most prominent peak at 3.04 eV, where its cross-section for each volume is 22 μm² per μm³ and ε is −1.6 + 10i for the polarisation that absorbs most. By 5 eV that cross-section has risen further, to 40. The sphere's plasmon needs ε₁ near −3.5 and a small ε₂.", "From 4.30 eV to 5.51 eV, ε₁ is negative for one polarisation and positive for another, and that is the widest of several such stretches. But to count as hyperbolic it has to be larger in size than ε₂ in both, and no such range is 0.05 eV wide. Within that stretch it comes nearest at 5.44 eV, where ε is 1.4 + 16i across c and −0.83 + 11i along c."]}, "run_times": {"this_property": ["r²SCAN single point with independent-particle optics (5 atoms, 576 k-points, 63 empty bands): 4.3 min on 4 vCPUs (AMD EPYC)."]}}